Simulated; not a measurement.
{"formula": "Rb3Ca(AsO4)2", "space_group": "C2/m", "property": "magnetic ground state among collinear orders", "method": {"name": "r²SCAN", "program": "dft", "known_error": "On insulators without a U in our tests, it told rightly whether a magnet has a net moment or is an antiferromagnet in 124 of 135, missed measured ordered moments by 0.4 μB on average, and gave an order to 9 of 22 that really have none. Its competing phases and elements may have used any of our builds. Put on one zero, their energies agreed within 0.13 meV per atom in nine of ten, but about one magnetic run in fifty ended in another state."}, "notes": ["The moments are spins alone, and a site's is that within a sphere whose radius is about 0.4 of its atom's shortest bond.", "A label such as O1 counts that element's sites, in the structure's order.", "Where the moments lie on non-metals, the gap in r²SCAN can be far narrower than a hybrid functional's."], "caution": "Some of these results are doubtful; see the notes after them.", "values": {"magnetic_order": "ferromagnetic", "kind_of_order_is_decided_in_this_method": false, "net_moment_μB_per_formula_unit": 1.0, "magnetisation_T": 0.049, "site_moments_μB": {"O1": 0.05, "O2": 0.39}, "list_of_orders": [{"order": "spins opposed in none of the O2–O2 pairs at 4.20 Å and all at 7.75 Å", "energy_meV_per_magnetic_atom": -0.2}, {"order": "spins opposed in all of the O2–O2 pairs at 4.20 Å and all at 7.75 Å", "energy_meV_per_magnetic_atom": -0.1}, {"order": "parallel spins", "energy_meV_per_magnetic_atom": 0}, {"order": "spins opposed in half of the O2–O2 pairs at 4.20 Å and none at 7.75 Å", "energy_meV_per_magnetic_atom": 0.0}]}, "structure": {"cell": {"a": 10.397, "b": 5.985, "c": 7.746, "beta": 97.89}, "sites": [["Rb", "2a", 0, 0, 0], ["Rb", "4i", 0.3245, 0, 0.31], ["Ca", "2c", 0, 0, 0.5], ["As", "4i", 0.353, 0, 0.7517], ["O", "4i", 0.1895, 0, 0.7091], ["O", "4i", 0.388, 0, 0.9756], ["O", "8j", 0.0851, 0.269, 0.3302]], "relaxed_in": "r²SCAN", "starting_structure": "a calculated one, made by putting other elements into a structure from the Materials Project or the Crystallography Open Database and relaxing it with the learned potential PET-OMat"}, "ground_state": {"method": "r²SCAN", "program": "dft", "energy_above_hull_meV_per_atom": 38}, "notes_on_the_results": {"notes": ["By their coarse meshes of k-points, the list's energies can be several meV off.", "The lowest orders that were compared lie within 1 meV per magnetic atom of each other, so in this method the crystal would order only below about 10 K, if at all, unless other pairs of spins couple more strongly.", "The magnetic order is undecided, since the lowest states are too close to rank with confidence. One of them has opposed spins and no net moment, and the values are for another.", "This is the lowest state found from 13 collinear starts. The list's distances and energies, per magnetic atom, are from rougher runs with fewer k-points, on the structure relaxed from parallel spins. With the full k-points, and relaxed only where that promised a gain, the best other state lies within 0.1 meV per magnetic atom of it. The gap depends on the order: in r²SCAN and on the same k-points, another state, with opposed spins and no net moment, has a gap that is 0.06 eV wider. The list leaves out further states, from +0.1 up. The atoms that count as magnetic here are 1/4 of the O."]}}